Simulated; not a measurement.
{"formula": "Ti7TaC8", "space_group": "Fm-3m", "property": "Bader charges", "method": {"name": "r²SCAN, with Bader's analysis of the density", "program": "our DFT code", "known_error": "In our tests on over 100 crystals, our DFT code's and VASP's mean charges of an element differed by 0.01 e in the median, and by about 0.3 e at most, in perchlorates, where our DFT code's match a calculation with all the electrons."}, "notes": ["A Bader charge is not an oxidation state: in a salt it's usually smaller, and in an alloy it also counts how the atoms share the space.", "Our own script averages the atoms' charges, and gives any maximum of the density on a bond between two like atoms of a non-metal or metalloid to those atoms.", "Electrons between the atoms, as in an electride, count as an atom's unless the density has a maximum there.", "The values leave out spin–orbit coupling."], "structure": {"cell": {"a": 8.693}, "sites": [["Ti", "4a", 0, 0, 0], ["Ti", "24d", 0, 0.25, 0.25], ["Ta", "4b", 0.5, 0.5, 0.5], ["C", "8c", 0.25, 0.25, 0.25], ["C", "24e", 0.2489, 0, 0]], "relaxed_in": "r²SCAN", "starting_structure": "an ordered model of a disordered alloy, made by putting other elements into a structure from the Materials Project or the Crystallography Open Database and relaxing it with the learned potential PET-OMat"}, "values": {"mean_charges_e": {"Ti": 1.79, "Ta": 2.08, "C": -1.83}, "mean_basin_volumes_Å3": {"Ti": 7.8, "Ta": 10.4, "C": 12.4}}, "ground_state": {"method": "r²SCAN", "program": "our DFT code", "energy_above_hull_meV_per_atom": 0, "magnetic_order": "none"}, "run_times": {"this_property": ["Our DFT code, r²SCAN single point with Bader charges (16 atoms, 11×11×11 k-mesh): 15 s on 4 vCPUs (AMD EPYC)."]}}